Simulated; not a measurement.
{"formula": "Cu6NbVTe8", "space_group": "P-42m", "property": "point defect", "of": {"defect": "Nb on V's site"}, "method": {"name": "HSE06 supercell at one k-point, with the atoms held where r²SCAN+rVV10 left them after a search in PBEsol, and corrected for its size", "program": "VASP 6.6.1, with our DFT code for the band gap and the permittivities, and pydefect 0.10.1 for the correction"}, "notes": ["Charges from +2 to −2 were calculated, in a supercell of 64 atoms whose images lie 11.8 Å apart. There, at one mean-value k-point, away from Γ, VASP relaxed 15 defect structures with PBEsol, and then, with r²SCAN+rVV10, the best at each charge that the defect held. A relaxation stops, often at its first step in the second functional, once it is predicted to gain under 4 meV more in the first or 8 meV in the second, and that gain is counted. One that runs out of steps may have up to 50 meV left. The size correction (after Kumagai and Oba) uses a static permittivity of 10.5 to 10.6 by axis.", "VASP then ran HSE06 on one of the defect's structures and on the perfect cell, with the atoms held. Those are the states that were stable in r²SCAN or might become so, with any other spin that lay lowest in PBEsol but that neither of the two could hold, and the hybrid hasn't tested any other charge. The valence-band top is the perfect cell's highest level, moved by r²SCAN's step from its k-point to the true top, and the gap of 1.4 eV is HSE06's by our DFT code. These values leave out spin–orbit coupling, which narrows the ground state's gap by 0.08 eV.", "Where Nb has a partly filled d or f shell, its levels are less sure, since its structures and spins come from semilocal functionals, and a hybrid too can misplace such a shell.", "An electron that might trap itself beside it wasn't sought. Only the nearest neighbours are listed, so longer bonds may be left out.", "The remaining notes are on the crystal's structure and ground state.", "r²SCAN+rVV10 puts Cu's and Ag's filled d levels too high, so such a compound's gap is typically 0.6 to 1.1 eV too narrow, and can close."], "structure": {"cell": {"a": 5.877, "c": 11.739}, "sites": [["Cu", "2e", 0.5, 0, 0], ["Cu", "2f", 0.5, 0, 0.5], ["Cu", "2g", 0, 0, 0.2506], ["Nb", "1a", 0, 0, 0], ["V", "1c", 0, 0, 0.5], ["Te", "4n", 0.252, 0.252, 0.3745], ["Te", "4n", 0.2606, 0.2606, 0.8691]], "relaxed_in": "r²SCAN+rVV10", "starting_structure": "a guess, made by putting other elements into another crystal's structure, and relaxing or resizing it with learned potentials"}, "values": {"host_band_gap_eV": 1.35, "stable_charges": [0], "transition_levels": []}, "ground_state": {"method": "r²SCAN+rVV10", "program": "our DFT code", "energy_above_hull_meV_per_atom": 0, "magnetic_order": "none"}, "notes_on_the_results": {"notes": ["The defect is neutral at every Fermi level, with no level found in the gap. No positive state was found to be stable in the gap. No negative state was found to be stable in the gap.", "Counting from the valence-band top, the study from r²SCAN+rVV10's energies, in the same gap, has no level in the gap.", "At a charge of 0, it has 4 Te at 2.66 Å and 6 Cu at 2.94 Å, where V had 4 Te at 2.56 Å and 6 Cu at 2.94 Å."], "on_the_method": {"known_error": "This sort of defect wasn't checked systematically, but donors' levels deeper than 0.1 eV were 0.3 eV from measured ones on average, and anion vacancies' 0.5 eV."}}, "run_times": {"this_property": ["Our DFT code, r²SCAN single point, 2 runs (16 atoms): 22 s (32 k-points) and 39 s (100 k-points) on 4 vCPUs (AMD EPYC).", "Our DFT code, r²SCAN single point with band energies (16 atoms, 64 k-points, bands at 59 k-points): 23 s on 16 vCPUs (AMD EPYC).", "Our DFT code, r²SCAN single point with band energies, 2 runs (16 atoms): 32 s (64 k-points, bands at 13 k-points) and 33 s (75 k-points, bands at 4 k-points) on 4 vCPUs (AMD EPYC).", "Our DFT code, HSE06 single point with band energies (16 atoms, 75 k-points, bands at 5 k-points): 3.9 min on 32 vCPUs (AMD EPYC).", "Our DFT code, r²SCAN DFPT Γ-point phonons, permittivity and Born charges with their ground state (16 atoms, 64 k-points, further k-points of its own for the field's response): 2.1 min on 16 vCPUs (AMD EPYC).", "pydefect, finite-size charge corrections, 13 runs: 2 s each on 4 vCPUs (Intel Xeon), summing to 26 s.", "Its runs, timed or not, include those on the perfect crystal, and the semilocal search for the defect's structures."]}}